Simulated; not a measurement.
{"title": "Diffusion of Nb through Mo, by vacancies", "series": ["Guests in Mo, on the host's site", "Nb in elemental metals, on the host's site"], "method": "Plane-wave PAW DFT in our DFT code, in a neutral periodic cell of the ideal crystal, of fixed size, at 0 K, with no zero-point energy or spin–orbit coupling. The learned potential PET-OMat-S 1.0 proposed starting structures, and gives none of the values. r²SCAN relaxed them with quicker settings: a 2×2×2 k-mesh, a smearing of 0.2 eV, coarser grids, larger cores for a host's late metals, and plane waves that fade out around 390 eV. r²SCAN's energies are single points at those structures, on a 5×5×5 mesh (interpolated from a coarser one) with that cutoff at 450 eV and a search for lower electronic and magnetic states, and are extrapolated from a smearing of 0.1 eV to none. PBEsol, RPBE and optB86b-vdW gave single points on the coarse mesh, with spin only where r²SCAN has moments and with those structures stretched to each one's own lattice, and take r²SCAN's correction for the mesh.", "search": "The potential found 4 forms and tried 17 paths between them. r²SCAN then made 5 relaxations, screened the saddles that could matter by single points, and made 3 climbing-image elastic bands, from bent starts. No saddle's vibrations were calculated. The search allows one vacancy, within 5.0 Å of the guest, and at most one host atom on a wrong site, so it leaves out clusters of vacancies. This is diffusion through the perfect lattice, while in a real film grain boundaries are often much faster.", "definitions": "The migration barrier is the highest saddle of the lowest path found on which the guest can travel without end, over the defect's lowest form. The pair has to travel as a whole, so the vacancy must also get round the guest, or leave it and come back. A binding energy is positive where the two attract. The activation energies are the highest saddle over the lone guest on its site, with and without the cost of making the vacancy, and hold at low temperature while few guests are paired. But where a vacancy costs less than the binding energy, most guests on these sites are paired in equilibrium, so the one with equilibrium vacancies counts from the pair, and equals the migration barrier. Clusters aren't allowed for. A guest that prefers another sort of site has to pay that difference too. A removed host atom joins the host. A relaxation volume is by how much the defect would swell a free crystal, and directions are on the conventional cell's three axes.", "known_errors": "Against measurements, the main method's activation energies were 7% off on average (0.23 eV, and at worst 32% too low, for Pt in Pt) for self-diffusion in 9 metals, and 6% off on average (0.22 eV, and at worst 17% too high, for Al in Zr) for 14 solutes in Ni, W, Ti and Zr. Differences between guests in one host were off by 0.28 eV, which is 74% of their mean size, and 10 of the 11 over 0.3 eV had the right sign. That misses our mark for the differences. The barrier wasn't checked apart from the other terms. In tests, a final mesh 1.6 times as dense moved 9 barriers by 0.01 eV on average (0.4% of their size, and 0.03 eV at most), and 21 vacancies' formation energies by 0.03 eV on average (1.4% of their size, and 0.13 eV at most). Cells of twice the size moved 14 barriers by 0.09 eV on average (3.0% of their size, and 0.39 eV at most), and 12 vacancies' formation energies by 0.07 eV on average (2.3% of their size, and 0.29 eV at most). VASP in our DFT code's place moved 7 barriers by 0.01 eV on average (0.3% of their size, and 0.02 eV at most), and 4 vacancies' formation energies by 0.01 eV on average (0.3% of their size, and 0.02 eV at most). The search can miss a lower path or form. Of 53 routes that a test searched again, twice as hard and with other potentials, 4 ended with a saddle or a resting form over 0.1 eV lower, and 2 with one that much higher, by up to 23% of the barrier. Binding energies are less sure in proportion. The denser mesh moved 7 of them by 0.03 eV on average (9% of their size, and 0.06 eV at most), and the larger cells moved 10 by 0.04 eV (10%, and 0.14 eV at most).", "host": {"name": "Mo", "structure": "body-centred cubic", "space_group": "Im-3m (229)", "r²SCAN lattice constants, Å": [3.151, 3.151, 3.151], "r²SCAN bulk modulus, GPa": 273, "supercell": "108 sites, at least 13.37 Å from their images"}, "values": {"migration barrier, eV": {"r²SCAN": 1.36, "PBEsol": 1.26, "RPBE": 1.21, "optB86b-vdW": 1.21}, "vacancy's formation energy, eV": {"r²SCAN": 3.11, "PBEsol": 2.98, "RPBE": 2.79, "optB86b-vdW": 2.9}, "activation energy with equilibrium vacancies, eV": {"r²SCAN": 4.49, "PBEsol": 4.25, "RPBE": 4.01, "optB86b-vdW": 4.12}, "binding energy of the lowest pair, eV": {"r²SCAN": -0.02, "PBEsol": -0.01, "RPBE": -0.02, "optB86b-vdW": -0.01}, "activation energy at a fixed concentration of vacancies, eV": {"r²SCAN": 1.38, "PBEsol": 1.27, "RPBE": 1.22, "optB86b-vdW": 1.22}, "r²SCAN binding energy of a pair 4.46 Å apart, eV": -0.02, "the path's highest hop that moves the guest": {"in which": "the guest moves 2.56 Å", "its top over the lowest pair, eV": {"r²SCAN": 1.15, "PBEsol": 1.08, "RPBE": 1.04, "optB86b-vdW": 1.05}}, "directions": "That barrier is for travel in all three dimensions.", "agreement": "r²SCAN, PBEsol, RPBE and optB86b-vdW put the migration barrier from 1.21 to 1.36 eV, a spread of 11% of r²SCAN's value."}, "rates": {"about": "Each is log₁₀ of a rate in s⁻¹, as ν exp(−E/kT) with that functional's energy. ν is 3.1 THz, the frequency in a sine-shaped well of the limiting hop's r²SCAN height, length and mass. That leaves out the entropy and the number of equivalent hops, which can add two or more decades, and an error of 0.1 eV is 0.75 decades at 400 °C.", "one pair's passages over the highest saddle": {"100 °C": {"r²SCAN": -5.9, "PBEsol": -4.5, "RPBE": -3.8, "optB86b-vdW": -3.8}, "400 °C": {"r²SCAN": 2.3, "PBEsol": 3.1, "RPBE": 3.4, "optB86b-vdW": 3.4}, "800 °C": {"r²SCAN": 6.1, "PBEsol": 6.6, "RPBE": 6.8, "optB86b-vdW": 6.8}}, "one guest atom's, with equilibrium vacancies": {"100 °C": {"r²SCAN": -48.1, "PBEsol": -45.0, "RPBE": -41.7, "optB86b-vdW": -43.1}, "400 °C": {"r²SCAN": -21.1, "PBEsol": -19.4, "RPBE": -17.6, "optB86b-vdW": -18.3}, "800 °C": {"r²SCAN": -8.6, "PBEsol": -7.5, "RPBE": -6.4, "optB86b-vdW": -6.8}}}, "the lowest form, in r²SCAN": {"form": "The guest is on a site of Mo, 0.01 Å from its centre. Empty site: Mo (4.4 Å from the guest).", "guest's nearest atoms' distances, Å": {"Mo": [2.75, 2.75, 2.75, 2.75, 2.75, 2.75, 2.76, 2.76, 3.15, 3.15, 3.15, 3.15, 3.16, 3.17]}, "guest's Bader charge, e": 0.7, "guest's Bader volume, Å³": 14.0, "guest's moment, μB": 0.0, "relaxation volume, Å³": -4.0, "atoms around the guest (x y z from it, Å)": "Mo -1.58 -1.59 -1.59; Mo -1.59 1.59 -1.58; Mo -1.59 -1.58 1.60; Mo 1.58 -1.59 -1.59; Mo 1.59 1.59 -1.58; Mo 1.59 -1.58 1.60; Mo -1.58 1.60 1.59; Mo 1.58 1.60 1.59; Mo -3.15 0.00 0.00; Mo 3.15 0.00 0.00; Mo 0.00 -3.15 -0.02; Mo 0.00 -0.02 -3.15; Mo 0.00 0.01 3.16; Mo 0.00 3.17 0.01"}, "the highest saddle, in r²SCAN": {"on a hop in which": "an atom of Mo moves 2.68 Å", "that atom's nearest atoms' distances, Å": {"Mo": [2.64, 2.66, 2.66, 2.7, 2.7, 2.71, 3.21, 3.21], "Nb": [3.2]}, "guest's nearest atoms' distances, Å": {"Mo": [2.72, 2.73, 2.73, 2.76, 2.76, 2.76, 2.79, 3.13, 3.16, 3.16, 3.17, 3.18, 3.18, 3.2]}, "guest's Bader charge, e": 0.7, "guest's Bader volume, Å³": 14.7, "guest's moment, μB": 0.0, "relaxation volume, Å³": -3.8, "atoms around the guest (x y z from it, Å)": "Mo 1.55 1.61 1.55; Mo 1.56 -1.57 -1.59; Mo -1.59 -1.57 1.56; Mo -1.62 1.61 1.55; Mo 1.55 1.61 -1.62; Mo -1.61 -1.56 -1.61; Mo -1.61 1.60 -1.61; Mo -0.02 -3.13 -0.02; Mo -0.09 0.05 3.16; Mo 3.16 0.05 -0.09; Mo -0.03 3.17 -0.03; Mo -0.03 0.01 -3.18; Mo -3.18 0.01 -0.03; Mo 2.16 -0.96 2.16"}, "path": {"about": "Energies here are r²SCAN's with the quicker settings, over form A, which is the lowest with the final ones. These hops can be repeated without end, and each round advances the guest by 0.91 Å along [1 -1 1] on average.", "forms": {"A": {"energy, eV": 0.0, "form": "The guest is on a site of Mo, 0.01 Å from its centre. Empty site: Mo (4.4 Å from the guest)."}, "B": {"energy, eV": 0.01, "form": "The guest is on a site of Mo, 0.08 Å from its centre. Empty site: Mo (2.6 Å from the guest)."}}, "hops": [{"from": "A", "to": "B", "in which": "an atom of Mo moves 2.68 Å", "top, eV": 1.37}, {"from": "B", "to": "B", "in which": "the guest moves 2.56 Å", "top, eV": 1.13}, {"from": "B", "to": "A", "in which": "an atom of Mo moves 2.68 Å", "top, eV": 1.37}]}, "run_times": ["r²SCAN relaxation of the perfect supercell, in our DFT code (108 atoms): 127 s on 16 vCPUs (AMD EPYC).", "r²SCAN single points at the full cutoff, on the fine mesh with a search for lower electronic states, and on the coarse mesh, in our DFT code, 6 runs (107 to 108 atoms): 882 to 1,533 s each on 16 vCPUs (AMD EPYC, Intel Xeon).", "single points in PBEsol, RPBE, optB86b-vdW, in our DFT code, 4 runs (107 to 108 atoms): 163 to 3,305 s each on 8 vCPUs (AMD EPYC, Intel Xeon).", "relaxations of a reference crystal or molecule in each functional, in our DFT code, 4 runs (1 atoms): 4 to 11 s each on 8 vCPUs (AMD EPYC).", "a search for forms and paths with the learned potential PET-OMat-S 1.0, which only proposes structures (107 atoms): 202 s on 8 vCPUs (AMD EPYC).", "a stretch of the search for the lowest path, which is many r²SCAN relaxations and elastic bands, in our DFT code (107 atoms): 2,596 s on 16 vCPUs (AMD EPYC).", "r²SCAN single points at the full cutoff, on the fine mesh with a search for lower electronic states, and on the coarse mesh, in our DFT code (107 atoms): 547 s on 32 vCPUs (AMD EPYC).", "a search for single sites' forms with the learned potential PET-OMat-S 1.0, which only proposes structures, 2 runs (107 to 108 atoms): 35 to 127 s each on 4 vCPUs (AMD EPYC, Intel Xeon).", "r²SCAN relaxations of one site, in our DFT code, 2 runs (107 to 108 atoms): 197 to 300 s each on 8 vCPUs (AMD EPYC, Intel Xeon)."]}